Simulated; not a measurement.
{"formula": "CsK2Ho(PO4)2", "space_group": "P-3m1", "property": "point defect", "of": {"defect": "Zr on Ho's site"}, "method": {"name": "r²SCAN supercell at one k-point, searched from several starting structures in PBEsol, relaxed in VASP, given its energies by single points in our DFT code, corrected for its size, and set against HSE06's band edges", "program": "VASP 6.6.1 for the supercells' structures, with our DFT code for their energies, our DFT code for the band edges and the permittivity, and pydefect 0.10.1 for the correction", "known_error": "Twenty donors' levels were 0.15 eV from measured ones on average, but the seven deeper than 0.1 eV were 0.4 off and the worst 1.4; formation energies were 0.5 eV off for Schottky and Frenkel pairs, nearly all in halides, and a like calculation of neutral oxygen vacancies was 0.8 eV off. All those tests but the oxygen vacancies' had VASP's energies for the supercells, and not our DFT code's. The cells weren't relaxed again in our DFT code, which would usually change the energies only slightly. A capture's relaxation and emission peak are more sensitive to that."}, "notes": ["Charges from +1 to −3 were calculated, in a supercell of 56 atoms whose images lie 9.8 Å apart. There, at one mean-value k-point, away from Γ, VASP relaxed 17 defect structures with PBEsol, and then, with r²SCAN, the best at each charge that the defect held. A relaxation stops, often at its first step in the second functional, once it is predicted to gain under 4 meV more in the first or 8 meV in the second, and that gain is counted. One that runs out of steps may have up to 50 meV left. The size correction (after Kumagai and Oba) uses a static permittivity of 8.0 to 8.7 by axis.", "Aligned by the mean electrostatic potential, HSE06's valence-band top lies 0.81 eV below r²SCAN's, and its conduction-band bottom 0.18 eV above r²SCAN's, whose gap is 5.81 eV with the supercell's settings. The 4f electrons of Ho are held in the core, so any band edge, level or trapping that they would bring is left out. Unless it is said below, a deep level stays put while those edges move, so its depth changes by that edge's shift.", "Where Zr has a partly filled d or f shell, its levels are less sure, since r²SCAN misplaces such a shell.", "Each charge's spin was chosen at a k-point that splits degenerate levels, and in PBEsol unless another came close there, so a higher one may be the true one. Only the nearest neighbours are listed, so longer bonds may be left out. HSE06 often makes so wide a gap too narrow, by a few tenths of an eV or, in the widest, by over 2 eV, so levels may lie further from one edge or both than is given, and one just inside the true gap may be missed. The edges' error also passes into the formation energies of charged states, and of those with a shallow or localised carrier.", "The remaining notes are on the crystal's structure and ground state.", "Ho is calculated as trivalent, with its 4f electrons held in the core, so their moment and levels are left out. Its PAW file is pslibrary's, regenerated with an added f projector that was set by agreement with VASP.", "The gap in r²SCAN is usually too narrow, but the 4f levels that are left out, above all Pr's and Tb's, can really lie inside a wide gap, and make the real one narrower still."], "caution": "Some of these results are doubtful; see the notes after them.", "structure": {"cell": {"a": 5.651, "c": 7.955}, "sites": [["Cs", "1a", 0, 0, 0], ["K", "2d", "1/3", "2/3", 0.254], ["Ho", "1b", 0, 0, 0.5], ["P", "2d", "1/3", "2/3", 0.7313], ["O", "2d", "1/3", "2/3", 0.9214], ["O", "6i", 0.1849, 0.8151, 0.6624]], "relaxed_in": "r²SCAN", "starting_structure": "a measured one from the Crystallography Open Database"}, "values": {"host_band_gap_eV": 6.8, "stable_charges": [1, 0, -1], "transition_levels": [{"charges": "+1/0", "above_valence_band_eV": 5.1, "below_conduction_band_eV": 1.7}, {"charges": "0/-1", "above_valence_band_eV": 6.21, "below_conduction_band_eV": 0.59}], "formation_energy_with_fermi_level_at_valence_band_top_eV": {"+1": -3.66, "0": 1.45, "-1": 7.66, "-2": 14.72}, "formation_energy_with_fermi_level_in_mid_gap_eV": -0.26, "growth_for_these_energies": {"favours_the_defect": "most", "chemical_potentials_from_elements_at_0_K_eV": {"Zr": -3.76, "Ho": -5.36}, "in_equilibrium_with": ["solid K₃Ho(PO₄)₂ from the Materials Project", "solid Cs₃P₇ from the Materials Project", "solid ZrO₂ from the Materials Project", "solid K₃PO₄ from the Materials Project", "solid Cs₂Zr(PO₄)₂ from OQMD"]}, "unpaired_electrons_outside_4f_shells": {"+1": 0, "0": 1, "-1": 2}, "capture_of_a_carrier": {"charge_before": 0, "captures": "hole", "zero_phonon_line_eV": 5.1, "relaxation_energy_eV": null, "mean_phonon_energy_meV": null, "huang_rhys_factor": null, "classical_barrier_to_nonradiative_capture_eV": null, "emission_peak_if_radiative_eV": null, "emission_width_at_300_K_eV": null}}, "ground_state": {"method": "r²SCAN", "program": "our DFT code", "energy_above_hull_meV_per_atom": 0, "magnetic_order_without_4f_moments": "none"}, "notes_on_the_results": {"notes": ["The formation energies and levels are from single points in our DFT code with r²SCAN, at the same k-point, on the structures that VASP relaxed: the perfect cell's and the defect's at charges of +1, 0, −1, −2 and −3. The elements' energies are our DFT code's too, as the chemical potentials are. The structures, the spins, the orbitals that decide which states count and the relaxation that follows a capture are VASP's. So are r²SCAN's own gap and band edges above, and the energy by which the perfect crystal traps a carrier, which therefore compares only roughly with the energies here. Our DFT code holds the 4f electrons of Ho in the core too, with an f projector that was set by agreement with VASP.", "At a charge of +1, it has 6 O at 2.10 Å, where Ho had 6 O at 2.22 Å. At a charge of 0, with one unpaired electron and 92% of the atoms' spin on one Zr, it has 6 O at 2.16 to 2.19 Å, where Ho had 6 O at 2.22 Å. At a charge of −1, with two unpaired electrons and 91% of the atoms' spin on one Zr, it has 6 O at 2.28 to 2.35 Å, where Ho had 6 O at 2.22 Å.", "At a charge of 0 the defect can capture a hole from the valence-band top, which frees 5.10 eV. The energy that the atoms then give to phonons is too sensitive to the small forces that were left on the initial structure, so it isn't given, and nor is what follows from it. Any error in HSE06's gap passes into these energies. Transitions within Zr's own d or f shells weren't calculated. The hole is taken from its band's edge, though by this method it first traps itself in this crystal, by 1.04 eV, which would lower the zero-phonon line by as much.", "With the Fermi level at the valence-band top, the formation energy is 23.63 eV at a charge of −3. By these runs that charge is never stable, and in a larger cell the defect may not keep it.", "O₂ is taken as no richer than at 1000 K and 1 bar, and all else is at 0 K. With the Fermi level less than 3.66 eV above the valence-band top its energy is below zero, so it would form until it had pushed the Fermi level back."]}, "run_times": {"this_property": ["Our DFT code, r²SCAN single point (14 atoms, 48 k-points): 7 s on 4 vCPUs (AMD EPYC).", "Our DFT code, HSE06 single point with band energies (14 atoms, 36 k-points, bands at 1 k-point): 33 s on 16 vCPUs (AMD EPYC).", "Our DFT code, r²SCAN single point with band energies (14 atoms, 100 k-points, bands at 4 k-points): 12 s on 4 vCPUs (AMD EPYC).", "Our DFT code, r²SCAN DFPT Γ-point phonons, permittivity and Born charges with their ground state (14 atoms, 48 k-points): 2.5 min on 16 vCPUs (AMD EPYC).", "pydefect, finite-size charge corrections, 21 runs: 2 to 3 s each on 4 vCPUs (AMD EPYC), summing to 54 s.", "Our DFT code, r²SCAN single point, 6 runs (56 atoms, 1 k-point): from 6 s to 19 s (spin-polarised, charged cell) on 16 vCPUs (Intel Xeon), summing to 73 s.", "Its runs, timed or not, include those on the perfect crystal, and any on an element, but not those behind its hull of competing phases."]}}